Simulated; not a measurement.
{"formula": "Y5Ir4Zn", "space_group": "P4/mmm", "property": "relaxed structure and formation energy", "method": {"name": "r²SCAN", "program": "our DFT code", "known_error": "On alloys and other crystals with few anions or none in our tests, it missed measured formation enthalpies by 0.05 eV per atom and volumes by 1.5% on average. Its competing phases and elements may have used any of our builds. Put on one zero, their energies agreed within 0.13 meV per atom in nine of ten, but about one magnetic run in fifty ended in another state."}, "notes": ["A learned potential took the relaxation's first steps, and DFT finished it. No distortion of lower symmetry was looked for, except any that an order of spins or orbitals brings, so the crystal may be unstable against one.", "The values with spin–orbit coupling rest on a further run, with no atom moved and the spins started along c. All the others leave it out. In our tests on six compounds, our DFT code and VASP differed by 0.01 eV per atom on average in the coupling's effect on the formation energy.", "The hull is built from a list of measured and predicted phases of these elements, in the same method. Most of those were relaxed by a learned potential and then loosely by DFT, which in a few left the potential's cell as it was.", "In our tests the cohesive energies of 22 transition metals missed by 0.4 eV per atom on average, and a compound carries its elements' errors in proportion.", "The states at the Fermi level are averaged over about 0.1 eV.", "A label such as Y1 counts that element's sites, in the structure's order.", "The formation energy is relative to hcp Y (ferromagnetic in r²SCAN, unlike the real metal; the moments lower that metal by about 40 meV per Y atom), fcc Ir and hcp Zn.", "Our list of phases has no other structure of this formula, so none was compared."], "caution": "Some of these results are doubtful; see the notes after them.", "structure": {"cell": {"a": 3.437, "c": 17.317}, "sites": [["Y", "1a", 0, 0, 0], ["Y", "2g", 0, 0, 0.1959], ["Y", "2g", 0, 0, 0.3913], ["Ir", "2h", 0.5, 0.5, 0.0987], ["Ir", "2h", 0.5, 0.5, 0.2968], ["Zn", "1d", 0.5, 0.5, 0.5]], "relaxed_in": "r²SCAN", "before_relaxation": {"source": "a calculated one from the Alexandria database", "space_group": "P4/mmm", "cell": {"a": 3.475, "c": 17.322}, "sites": [["Y", "1a", 0, 0, 0], ["Y", "2g", 0, 0, 0.196], ["Y", "2g", 0, 0, 0.3896], ["Ir", "2h", 0.5, 0.5, 0.0987], ["Ir", "2h", 0.5, 0.5, 0.2972], ["Zn", "1d", 0.5, 0.5, 0.5]]}}, "values": {"formation_energy_eV_per_atom": -0.79, "energy_above_hull_meV_per_atom": 54, "cohesive_energy_eV_per_atom": 5.85, "band_gap_eV": 0.0, "states_at_fermi_level_per_eV_per_atom": 0.33, "unenhanced_sommerfeld_coefficient_mJ_per_K2_per_mol_of_atoms": 0.78, "density_g_per_cm3": 10.38, "volume_Å3_per_atom": 20.45, "magnetic_order": "antiferromagnetic", "kind_of_order_is_decided_in_this_method": false, "net_moment_μB_per_formula_unit": 0.0, "formation_energy_with_spin_orbit_eV_per_atom": -0.769, "band_gap_with_spin_orbit_eV": 0.0, "states_at_fermi_level_with_spin_orbit_per_eV_per_atom": 0.32, "dimensions_of_bonding": 3, "is_polar": false, "nearest_neighbours_Å": {"Y–Ir": 2.93, "Y–Zn": 3.07}, "neighbours": {"Y1": "8 Ir at 2.97 Å and 6 Y (2 at 3.39 and 4 at 3.44 Å)", "Y2": "8 Ir (4 at 2.96 and 4 at 2.99 Å) and 6 Y (1 at 3.38, 1 at 3.39 and 4 at 3.44 Å)", "Y3": "4 Ir at 2.93 Å, 4 Zn at 3.07 Å and 5 Y (1 at 3.38 and 4 at 3.44 Å)", "Ir1": "8 Y (4 at 2.96 and 4 at 2.97 Å) and 6 Ir (1 at 3.42, 1 at 3.43 and 4 at 3.44 Å)", "Ir2": "8 Y (4 at 2.93 and 4 at 2.99 Å), 5 Ir (1 at 3.43 and 4 at 3.44 Å) and 1 Zn at 3.52 Å", "Zn": "8 Y at 3.07 Å, 4 Zn at 3.44 Å and 2 Ir at 3.52 Å"}, "lowest_mixture_of_other_formulas": [{"formula": "Y2Ir2Zn", "space_group": "Immm", "share_of_atoms": 0.5, "formation_energy_eV_per_atom": -0.843, "structure_is_from": "OQMD"}, {"formula": "Y5Ir3", "space_group": "P4/ncc", "share_of_atoms": 0.267, "formation_energy_eV_per_atom": -0.832, "structure_is_from": "the Materials Project"}, {"formula": "Y4Ir3", "space_group": "R-3m", "share_of_atoms": 0.233, "formation_energy_eV_per_atom": -0.859, "structure_is_from": "Alexandria"}], "energy_above_that_mixture_meV_per_atom": 54}, "notes_on_the_results": {"notes": ["The magnetic order is undecided, since the lowest states are too close to rank with confidence. DFT often gives a metal weak moments that the real one lacks, so this one's may not be real."]}, "run_times": {"relaxation_and_ground_state": ["The learned potential PET-MAD, first guess at the structure, which DFT may not use (10 atoms): 15 s on 4 vCPUs (AMD EPYC).", "Our DFT code, r²SCAN single point, 12 runs (10 atoms): from 11 s (50 k-points, spin-polarised) to 75 s (400 k-points, spin-polarised) on 4 vCPUs, summing to 6.2 min.", "Our DFT code, r²SCAN single point, 21 runs (20 atoms, spin-polarised): from 13 s (128 k-points, light settings) to 2.2 min (200 k-points) on 16 vCPUs (AMD EPYC), summing to 13 min.", "Our DFT code, r²SCAN relaxation (10 atoms, 256 k-points, spin-polarised, 4 steps): 23 s on 16 vCPUs (AMD EPYC).", "Our DFT code, r²SCAN single point with band energies (10 atoms, 400 k-points, bands at 126 k-points, spin-polarised): 34 s on 16 vCPUs (AMD EPYC).", "Our DFT code, r²SCAN single point with density of states (10 atoms, 98 k-points, 784-point k-mesh for the density of states, spin-polarised): 24 s on 16 vCPUs (AMD EPYC).", "Our DFT code, r²SCAN+SOC single point with density of states (10 atoms, 98 k-points, 784-point k-mesh for the density of states): 43 s on 16 vCPUs (Intel Xeon).", "Together these used 4.4 vCPU-hours."]}}